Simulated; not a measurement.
{"title": "Selective deposition: HfCl₄ [hafnium tetrachloride] on a layer of the inhibitor SiMe₃(NMe₂) [(dimethylamino)trimethylsilane] on Cu₂O(100) with 5.6 bridging OH per nm² (a model of copper's native oxide)", "layer": {"each_molecule_binds_by": "SiMe₃(NMe₂) + H* → SiC₃H₉* + C₂H₇N", "molecules_in_the_full_cell": 4, "molecules_per_nm2": 2.8, "note": "The layer is taken as given here, whether or not it would form and last at a process's temperature."}, "notation": "A star marks what is bound to the surface, and an inhibitor's group is written as its formula in square brackets.", "series": [{"series": "Selective deposition: HfCl₄ [hafnium tetrachloride] on a layer of SiMe₃(NMe₂) [(dimethylamino)trimethylsilane] on each surface", "what_changes": "the surface"}, {"series": "Selective deposition: each precursor on a layer of SiMe₃(NMe₂) [(dimethylamino)trimethylsilane] on Cu₂O(100) with 5.6 bridging OH per nm² (a model of copper's native oxide)", "what_changes": "the precursor"}, {"series": "Selective deposition: HfCl₄ [hafnium tetrachloride] on a layer of each inhibitor on Cu₂O(100) with 5.6 bridging OH per nm² (a model of copper's native oxide)", "what_changes": "the inhibitor"}], "method": {"slab": "The slab was cut from the bulk crystal, with 4 planes of Cu, and an H on each outer O of both sides, so that every Cu is Cu(I) with two bonds. The whole slab was relaxed, and its lower half then held. Three anneals of 1.5 ps from 550 K in r²SCAN+rVV10 found no lower form. Learned potentials proposed the layer's packing. For this record DFT relaxed all but the 56 held atoms of the slab's 168 (Cu₆₄Si₄C₁₂H₄₈O₄₀), in a periodic cell of 11.96 by 11.96 Å at 90° (1.43 nm²) that is 30 Å high. Those atoms and that height are the full layer's.", "dft": "Plane-wave PAW DFT, with a cutoff of 540 eV (around which the plane waves fade out), the Γ point alone, Gaussian smearing of 0.01 eV and a dipole correction. Each gas is one molecule in a box, at the same cutoff. Structures were converged on r²SCAN+rVV10's own forces, to 0.05 eV/Å, or at worst 0.1, unless a doubt says otherwise, by our optimiser, in which a learned potential only chooses the next point. Each energy is then a single point with a search for lower electronic states, magnetic ones included. The values in HSE06-D3(BJ), optB88-vdW and rev-vdW-DF2 are such single points on r²SCAN+rVV10's structures, and not those methods' own minima or saddles.", "search": "The structures were proposed by the potential PET-MAD (PET-MAD-S 1.6, learned from r²SCAN without spin), with D3(BJ) added. For binding, the whole precursor was dropped on the layer from up to 32 starts, and the lowest were briefly annealed with the layer. A reaction's own start counts as bound too, unless the potential's way in to it has a hump that would hinder it. A lower start behind such a hump is noted, or listed as a reaction if it binds by over 1.8 eV. Each search's energies count from the lowest, in DFT, of a few forms of the layer alone, among them any lower one that it had itself made. These reactions were searched, unless a note says otherwise: the sort that is fastest on the clean face and up to two others, at the roomiest places that the layer leaves, and the likeliest of a few sorts of attack on the inhibitor. For each, the precursor was lowered into the layer from up to 32 starts, held with its bonds half made, and annealed. The lowest structures were climbed to saddles, or scanned along those bonds. Where the top was low, the precursor was also drawn back out by stages, to look for a higher point on its way in. DFT then converged the best path's top and its products, but didn't follow the path between them. A saddle has a negative curvature in DFT along the reacting bonds, and may have soft unstable motions besides. Where none was reached, the top is a structure that springs held, without the springs' energy, which can lie above or below the true saddle. Where the way in has a top too, the values are for the one whose free energy at 500 K is estimated to be higher, and each rate takes whichever is higher by its own method and temperature. A second learned potential also annealed some of the best structures, and its structure is used where DFT found that clearly lower. A lower pose or path, or another reaction altogether, may exist.", "states": "All of these are r²SCAN+rVV10's, unless a key names another method. An atom's number is its place in the cell, and a bonded neighbour is any atom within about 1.3 times the sum of the covalent radii, which at a saddle can be a mere contact. Energies count from the surface before the step, with any arriving gas far away. A slab's gap and edges are those of the whole thin slab at its k-points, surface states and underside included, so they aren't the material's own. The dipole is the whole cell's, and is positive where its positive end is on top. The room above a site is the mean distance to the inhibitors' nearest heavy atom from points 1.5, 3 and 4.5 Å above it, each counted up to 6 Å. Positions are those of the precursor and the atoms that hold it, with the vacuum along +z.", "rates": "Rates are by transition-state theory, from each named method's energies on r²SCAN+rVV10's structures, with a value for each temperature. The spread is the range of the methods' logarithms. rev-vdW-DF2 and optB88-vdW are close kin, so their agreement shows little. Gases are ideal, with their translation, rigid rotation, symmetry number and spin. Calculated vibrations are r²SCAN+rVV10's harmonic ones, of the whole molecule and of the surface's light atoms that it engages. A small imaginary one counts as real, and any under 50 cm⁻¹ is raised to that. Vibrations from the clean face are r²SCAN+rVV10's harmonic ones for the same sort of state without the inhibitor, so they leave out any entropy that crowding takes. Estimated vibrations come from a rule of ours, which turns a gas's rigid motions into soft vibrations and is fitted to calculated ones, so their prefactors are only typical ones. On 919 calculated states, most of them outside that fit, it misses the free energy's thermal part by 12% on average (about 13-fold in a rate at 280 °C), and by far more with bulky ligands, so it's shifted to match a like calculated state where there is one. Every site is taken to cover 0.2 nm², to match the calculated one, to ignore its neighbours and to trap each molecule that strikes it while it's empty. Desorption follows from that by detailed balance. “At once” marks a constant over kT/h, about 10¹³ s⁻¹, where this theory fails and no spread is given. A reaction's rate is how fast an unreacted site is converted for good, if that were its only reaction. A product can fall back until its by-product leaves, or until a further step uses it up, which is assumed to take a second. Only the time that a site spends unreacted is counted, so a rate can exceed that step's. The rate includes the wait for a molecule, so it can't exceed the collisions, and methods that all reach that limit may still differ on the barrier. Tunnelling, other conformers and a weakly bound molecule's free gliding are left out, so the spread isn't the whole error. These are single steps on an ideal face, and not rates of growth."}, "known_errors": ["This method's transition states missed our check against measurements: r²SCAN+rVV10 put 18 of 19, mostly of small molecules on silicon and metals, lower against the gas than experiments do, and was off by 0.38 eV on average (76% of their mean size, or 3.7 decades in a rate at 250 °C), and rev-vdW-DF2 by 0.30 eV (59%). A second check judged r²SCAN+rVV10's mean errors by pass marks that we fixed beforehand. Its measurements are mostly of small molecules, and its desorptions mostly of weakly bound ones, near 200 K. The 55 free-energy barriers to desorption from metals were 22% off, mostly too high, which passes, but is no better than guessing one value for all (rev-vdW-DF2 was 30% off, mostly too low, and misses). Without Au and Ag r²SCAN+rVV10's error is 32%, which would miss. The 31 on bare oxides and graphite were 18% off, which passes (rev-vdW-DF2 was 29% off, and misses). The 20 prefactors of desorption were 1.5 decades off, mostly too high, which only just passes, but is no better than guessing one value for all. The 16 free-energy barriers to a first reaction on metals were 26% off, mostly too low, which misses (rev-vdW-DF2 was 26% off, mostly too low, and misses). The 14 free-energy barriers to a layer's decomposition on metals were 51% off, mostly too high, which misses, and is no better than guessing one value for all (rev-vdW-DF2 was 50% off, and misses). The worst was four times too high, in a perfect layer that left its fragments no free site, and 3 more layers gave no value. The 10 chances that a precursor reacts at a collision were 4.2 decades off, too high in 8, which misses, and is no better than guessing one value for all (rev-vdW-DF2 was 4.0 decades off, too high in 8, and misses). About half of those references are our estimates from the dose that saturates a face, whereas the calculation is for its best site. The 12 chances that H₂ or CH₄ reacts at a collision with a metal were 1.6 decades off, too high in 12, which passes (rev-vdW-DF2 was 1.0 decades off, too high in 10, and passes). The 43 full layers' densities were 27% off, which misses. On metals the outcome was right for 42 of 43 molecules that react on heating, and 18 of 27 that leave whole, which misses. Another 5 of its slowest cases hadn't ended. No rate was checked for a precursor of Mo, Ru or Hf, on a native oxide, or for any precursor on a layer.", "The layer is one packing in a small periodic cell, on an ideal slab, and a missing molecule repeats in every cell. A real layer has a range of gaps, and boundaries and dirt, and can spread aside to make room. A co-reactant can also change it, as by hydrolysing a silane's remaining ligands. So these numbers don't say whether a real film grows. No barrier in a layer has been checked against a measurement.", "Forty cases on layers were searched again, from another seed and with twice the effort. In r²SCAN+rVV10, 76 bound states moved by 0.06 eV on average (5% of the binding), and three were lower by 0.2 to 0.9 eV. 126 reactions' tops moved by 0.15 eV (13% of their mean distance from the gas's level): 12 were lower by 0.2 to 1.3 eV, and 14 higher by 0.2 to 1.0. So the fastest rate at 250 °C moved over a hundredfold on 17 of 75 faces. Both searches share their potentials and their rules for sites, and can miss the same path.", "Outside the rates, energies are electronic ones, extrapolated to no smearing, with no zero-point, thermal or entropy terms and no spin–orbit coupling. They hold for this slab and coverage, and the slab's size wasn't varied for this case.", "These are calculated steps on ideal slabs, and no forecast of whether or where a film grows, even where the methods agree. A rule that we built on such steps called 22 of 50 published cases of selective deposition rightly (44%), where always saying “no selectivity” gets 25."], "doubts": ["A real native oxide is disordered, can have Cu(II) at its top, and has the metal beneath it. This slab has none of those, and no Cu that lacks a bond."], "on_the_full_layer": {"the_layer_alone": {"room_above_the_roomiest_site_Å": 2.7, "gap_eV": {"r²SCAN+rVV10": 1.16, "HSE06-D3(BJ)": 2.4}, "band_edges_from_the_vacuum_eV": {"r²SCAN+rVV10": {"highest_filled": -3.82, "lowest_empty": -2.66}, "HSE06-D3(BJ)": {"highest_filled": -4.59, "lowest_empty": -2.18}}, "dipole_e_Å": 0.27}, "binding": {"value": {"quantity": "adsorption energy of the whole precursor, which is negative where it binds", "eV": {"r²SCAN+rVV10": -0.35, "HSE06-D3(BJ)": -0.49, "optB88-vdW": -0.49, "rev-vdW-DF2": -0.32}, "agreement": "The slab's 4 methods with dispersion agree on the sign, and span 0.17 eV, or 49% of r²SCAN+rVV10's value."}, "held_by": "no bond or hydrogen bond, going by distances", "shortest_distances_Å": {"its Hf to an inhibitor's H": 2.91}, "height_of_its_Hf_above_the_undisturbed_layer's_highest_heavy_atom_Å": 3.5, "bader_charge_of_the_bound_molecule_e": 0.0}, "reactions": [{"sort": "exchange of its Cl with the face's O–H", "equation": "O–H* + HfCl₄ → O–HfCl₃* + HCl"}, {"sort": "scission of its Hf–Cl bond", "equation": "HfCl₄ → HfCl₃* + Cl*"}, {"sort": "an attack across the Si–O bond that anchors the inhibitor", "equation": "O–[C₃H₉Si]* + HfCl₄ → O–HfCl₃* + [C₃H₉Si]Cl"}], "rates": {"celsius": [150, 250, 350], "gas_pressure_Pa": 10, "log10_collisions_with_a_site_per_second": [4.2, 4.1, 4.1], "the_whole_molecule": {"vibrations": "estimated", "entropy_of_adsorption_J_per_mol_K_at_250_C_and_1_bar": -164, "desorption": {"log10_rate_constant_per_second": {"r²SCAN+rVV10": ["at once", "at once", "at once"], "rev-vdW-DF2": ["at once", "at once", "at once"], "optB88-vdW": [12.0, 12.9, "at once"], "HSE06-D3(BJ)": [12.0, 12.9, "at once"]}}, "log10_share_of_sites_taken_if_it_did_not_react": {"r²SCAN+rVV10": [-9.5, -10.1, -10.5], "rev-vdW-DF2": [-9.8, -10.3, -10.7], "optB88-vdW": [-7.8, -8.8, -9.4], "HSE06-D3(BJ)": [-7.9, -8.8, -9.4], "spread": [2.0, 1.5, 1.3]}}, "reactions": [{"equation": "O–H* + HfCl₄ → O–HfCl₃* + HCl"}, {"equation": "HfCl₄ → HfCl₃* + Cl*"}, {"equation": "O–[C₃H₉Si]* + HfCl₄ → O–HfCl₃* + [C₃H₉Si]Cl, where the inhibitor's group is in square brackets", "vibrations": "estimated", "over_its_transition_state_from_the_bound_molecule": {"log10_prefactor_per_second_at_250_C": 11.0, "log10_rate_constant_per_second": {"r²SCAN+rVV10": [-13.2, -8.5, -5.4], "rev-vdW-DF2": [-16.1, -10.9, -7.4], "optB88-vdW": [-16.1, -10.9, -7.4], "HSE06-D3(BJ)": [-17.3, -11.9, -8.2], "spread": [4.1, 3.4, 2.8]}}, "log10_rate_per_site_per_second_if_it_were_the_only_reaction": {"r²SCAN+rVV10": [-22.7, -18.6, -15.9], "rev-vdW-DF2": [-25.9, -21.2, -18.1], "optB88-vdW": [-24.0, -19.7, -16.8], "HSE06-D3(BJ)": [-25.1, -20.6, -17.6], "spread": [3.2, 2.6, 2.2]}}]}}, "on_the_layer_with_one_molecule_missing": {"the_layer_alone": {"room_above_the_roomiest_site_Å": 4.7, "gap_eV": {"r²SCAN+rVV10": 1.16, "HSE06-D3(BJ)": 2.4}, "band_edges_from_the_vacuum_eV": {"r²SCAN+rVV10": {"highest_filled": -3.95, "lowest_empty": -2.79}, "HSE06-D3(BJ)": {"highest_filled": -4.72, "lowest_empty": -2.32}}, "dipole_e_Å": 0.18}, "binding": {"value": {"quantity": "adsorption energy of the whole precursor, which is negative where it binds", "eV": {"r²SCAN+rVV10": -1.72, "HSE06-D3(BJ)": -1.71, "optB88-vdW": -1.58, "rev-vdW-DF2": -1.33}, "agreement": "The slab's 4 methods with dispersion agree on the sign, and span 0.39 eV, or 23% of r²SCAN+rVV10's value."}, "held_by": "bonding of its Hf to the face's O and bonding of its Cl to the face's Cu", "shortest_distances_Å": {"its Cl to the face's Cu": 2.27, "its Hf to the face's O": 1.99}, "height_of_its_Hf_above_the_undisturbed_layer's_highest_heavy_atom_Å": -0.6, "bader_charge_of_the_bound_molecule_e": -0.11, "changes_among_the_surface's_own_bonds": "Cu96–O104 parted"}, "reactions": [{"sort": "exchange of its Cl with the face's O–H", "equation": "O–H* + HfCl₄ → O–HfCl₃* + HCl", "outcome": "DFT converged a saddle, which in the learned potential leads from the whole precursor to the products. On the way in between the inhibitors, the potential found no hump that lay above both its own top of the reaction and a level 1.1 eV under the gas.", "values": [{"quantity": "energy of the saddle, from the layer and the gas apart", "eV": {"r²SCAN+rVV10": -0.78, "HSE06-D3(BJ)": -0.71, "optB88-vdW": -0.47, "rev-vdW-DF2": -0.26}, "agreement": "The slab's 4 methods with dispersion agree on the sign, and span 0.52 eV, or 67% of r²SCAN+rVV10's value."}, {"quantity": "barrier, from the bound precursor to the saddle", "eV": {"r²SCAN+rVV10": 0.94, "HSE06-D3(BJ)": 1.0, "optB88-vdW": 1.11, "rev-vdW-DF2": 1.07}, "agreement": "The slab's 4 methods with dispersion span 0.17 eV, or 18% of r²SCAN+rVV10's value."}, {"quantity": "that top less the same reaction's on the clean face, each from its own reactants apart, in its own cell and at its own best site, which needn't be the same one", "eV": {"r²SCAN+rVV10": 0.14, "HSE06-D3(BJ)": 0.22, "optB88-vdW": 0.21, "rev-vdW-DF2": 0.26}, "agreement": "The slab's 4 methods with dispersion agree on the sign, and span 0.12 eV, or 86% of r²SCAN+rVV10's value."}, {"quantity": "reaction energy with all the products on the surface, from the layer and the gas apart", "eV": {"r²SCAN+rVV10": -0.87, "HSE06-D3(BJ)": -0.85, "optB88-vdW": -0.62, "rev-vdW-DF2": -0.38}, "agreement": "The slab's 4 methods with dispersion agree on the sign, and span 0.49 eV, or 56% of r²SCAN+rVV10's value."}, {"quantity": "reaction energy with its last product in the gas, from the layer and the gas apart", "eV": {"r²SCAN+rVV10": -0.68, "HSE06-D3(BJ)": -0.71, "optB88-vdW": -0.46, "rev-vdW-DF2": -0.29}, "agreement": "The slab's 4 methods with dispersion agree on the sign, and span 0.42 eV, or 62% of r²SCAN+rVV10's value."}], "states": [{"state": "the reaction's top", "energy_eV": -0.78, "lengths_Å": {"H117–Cl159": 1.36, "Hf157–O104": 2.02, "O104–H117": 1.63, "Hf157–Cl159": 2.71}, "height_of_its_Hf_above_the_undisturbed_layer's_highest_heavy_atom_Å": -1.6, "bonded_neighbours_Å": {"O104": "Cu88 1.85, Cu96 1.88, Hf157 2.02", "H117": "Cl159 1.36", "Hf157": "O104 2.02, O99 2.12, Cl160 2.41, Cl161 2.43, Cl158 2.45, Cl159 2.71", "Cl159": "H117 1.36, Hf157 2.71"}, "bader_charges_e": {"O104": -1.21, "H117": 0.43, "Hf157": 2.52, "Cl159": -0.43}, "gap_eV": {"r²SCAN+rVV10": 1.07, "HSE06-D3(BJ)": 2.25}, "dipole_e_Å": -0.43}, {"state": "the products on the surface", "energy_eV": -0.87, "lengths_Å": {"H117–Cl159": 1.3, "Hf157–O104": 1.96, "O104–H117": 2.82, "Hf157–Cl159": 2.74}, "height_of_its_Hf_above_the_undisturbed_layer's_highest_heavy_atom_Å": -1.6, "bonded_neighbours_Å": {"O104": "Cu88 1.83, Cu96 1.85, Hf157 1.96", "H117": "Cl159 1.30", "Hf157": "O104 1.96, O99 2.13, Cl161 2.44, Cl158 2.45, Cl160 2.45, Cl159 2.74", "Cl159": "H117 1.30, Hf157 2.74"}, "bader_charges_e": {"O104": -1.2, "H117": 0.36, "Hf157": 2.52, "Cl159": -0.34}, "gap_eV": {"r²SCAN+rVV10": 1.08, "HSE06-D3(BJ)": 2.27}, "dipole_e_Å": -0.35}, {"state": "the surface without what leaves", "energy_eV": -0.68, "lengths_Å": {"Hf157–O104": 1.9}, "height_of_its_Hf_above_the_undisturbed_layer's_highest_heavy_atom_Å": -1.6, "bonded_neighbours_Å": {"O104": "Cu88 1.83, Cu96 1.88, Hf157 1.90", "Hf157": "O104 1.90, O99 2.25, Cl160 2.36, Cl161 2.43, Cl158 2.44"}, "bader_charges_e": {"O104": -1.18, "Hf157": 2.47}, "gap_eV": {"r²SCAN+rVV10": 1.08, "HSE06-D3(BJ)": 2.28}, "dipole_e_Å": -0.36}], "positions_Å": {"the reaction's top": "Cu88 0.00 4.19 13.94; Cu96 -0.21 1.59 13.78; O99 2.42 0.29 15.22; O104 0.03 2.81 15.18; H117 -0.55 3.36 16.61; Hf157 1.21 1.64 16.33; Cl158 -0.55 -0.06 16.51; Cl159 -0.27 3.24 17.94; Cl160 2.15 0.82 18.39; Cl161 2.94 3.35 16.26"}}, {"sort": "scission of its Hf–Cl bond", "equation": "HfCl₄ → HfCl₃* + Cl*"}, {"sort": "an attack across the Si–O bond that anchors the inhibitor", "equation": "O–[C₃H₉Si]* + HfCl₄ → O–HfCl₃* + [C₃H₉Si]Cl"}, {"sort": "the reaction of a pose as DFT relaxed it", "equation": "HfCl₄ → its products* (Hf–Cl parted)", "outcome": "A pose that the learned potential had reached from the gas, with springs keeping the precursor whole, reacted as DFT relaxed it. No barrier before that pose was searched for.", "values": [{"quantity": "reaction energy with all the products on the surface, from the layer and the gas apart", "eV": {"r²SCAN+rVV10": -1.55, "HSE06-D3(BJ)": -1.75, "optB88-vdW": -1.45, "rev-vdW-DF2": -1.23}, "agreement": "The slab's 4 methods with dispersion agree on the sign, and span 0.52 eV, or 34% of r²SCAN+rVV10's value."}], "states": [{"state": "the products on the surface", "energy_eV": -1.55, "height_of_its_Hf_above_the_undisturbed_layer's_highest_heavy_atom_Å": -0.1, "other_changes_among_the_surface's_own_bonds": "Cu88–O104 and Cu96–O104 parted", "bonded_neighbours_Å": {"Hf157": "O104 1.87, Cl160 2.33, Cl158 2.35, Cl159 2.38, Cl161 2.90"}, "bader_charges_e": {"Hf157": 2.49}, "gap_eV": {"r²SCAN+rVV10": 1.1, "HSE06-D3(BJ)": 2.29}, "dipole_e_Å": -0.51}]}], "rates": {"celsius": [150, 250, 350], "gas_pressure_Pa": 10, "log10_collisions_with_a_site_per_second": [4.2, 4.1, 4.1], "the_whole_molecule": {"vibrations": "estimated", "entropy_of_adsorption_J_per_mol_K_at_250_C_and_1_bar": -194, "desorption": {"log10_prefactor_per_second_at_250_C": 18.0, "arrhenius_activation_energy_eV_at_250_C": {"r²SCAN+rVV10": 1.73, "rev-vdW-DF2": 1.33, "optB88-vdW": 1.59, "HSE06-D3(BJ)": 1.71}, "log10_rate_constant_per_second": {"r²SCAN+rVV10": [-2.6, 1.4, 4.0], "rev-vdW-DF2": [2.1, 5.2, 7.2], "optB88-vdW": [-0.9, 2.7, 5.1], "HSE06-D3(BJ)": [-2.4, 1.5, 4.2], "spread": [4.7, 3.8, 3.2]}}, "log10_share_of_sites_taken_if_it_did_not_react": {"r²SCAN+rVV10": [0.0, 0.0, -0.3], "rev-vdW-DF2": [0.0, -1.1, -3.2], "optB88-vdW": [0.0, 0.0, -1.1], "HSE06-D3(BJ)": [0.0, 0.0, -0.3], "spread": [0.0, 1.1, 2.9]}}, "reactions": [{"equation": "O–H* + HfCl₄ → O–HfCl₃* + HCl", "vibrations": "calculated and estimated", "over_its_transition_state_from_the_bound_molecule": {"log10_prefactor_per_second_at_250_C": 13.1, "arrhenius_activation_energy_eV_at_250_C": {"r²SCAN+rVV10": 0.93, "rev-vdW-DF2": 1.06, "optB88-vdW": 1.11, "HSE06-D3(BJ)": 0.99}, "log10_rate_constant_per_second": {"r²SCAN+rVV10": [2.0, 4.1, 5.6], "rev-vdW-DF2": [0.4, 2.9, 4.5], "optB88-vdW": [0.0, 2.5, 4.2], "HSE06-D3(BJ)": [1.3, 3.6, 5.1], "spread": [2.0, 1.6, 1.4]}}, "log10_reverse_rate_constant_per_second": {"r²SCAN+rVV10": [11.3, 11.4, 11.6], "rev-vdW-DF2": [10.9, 11.1, 11.3], "optB88-vdW": [10.7, 10.9, 11.1], "HSE06-D3(BJ)": [10.7, 11.0, 11.2], "spread": [0.6, 0.5, 0.5]}, "desorption_of_its_by_product": "at once", "log10_chance_that_a_colliding_molecule_reacts_before_it_leaves": {"r²SCAN+rVV10": [0.0, 0.0, 0.0], "rev-vdW-DF2": [-1.7, -2.3, -2.7], "optB88-vdW": [-0.1, -0.4, -1.0], "HSE06-D3(BJ)": [0.0, 0.0, 0.0], "spread": [1.7, 2.3, 2.7]}, "log10_rate_per_site_per_second_if_it_were_the_only_reaction": {"r²SCAN+rVV10": [2.0, 3.8, 4.0], "rev-vdW-DF2": [0.4, 1.8, 1.4], "optB88-vdW": [0.0, 2.4, 3.0], "HSE06-D3(BJ)": [1.3, 3.5, 4.0], "spread": [2.0, 2.0, 2.6]}}, {"equation": "HfCl₄ → HfCl₃* + Cl*"}, {"equation": "O–[C₃H₉Si]* + HfCl₄ → O–HfCl₃* + [C₃H₉Si]Cl, where the inhibitor's group is in square brackets", "vibrations": "estimated", "over_its_transition_state_from_the_bound_molecule": {"log10_prefactor_per_second_at_250_C": 13.1, "log10_rate_constant_per_second": {"r²SCAN+rVV10": [-11.5, -6.8, -3.6], "rev-vdW-DF2": [-12.7, -7.8, -4.4], "optB88-vdW": [-13.8, -8.6, -5.2], "HSE06-D3(BJ)": [-14.7, -9.4, -5.8], "spread": [3.2, 2.6, 2.2]}}, "log10_rate_per_site_per_second_if_it_were_the_only_reaction": {"r²SCAN+rVV10": [-11.5, -6.8, -3.9], "rev-vdW-DF2": [-12.7, -8.9, -7.6], "optB88-vdW": [-13.8, -8.7, -6.3], "HSE06-D3(BJ)": [-14.7, -9.4, -6.1], "spread": [3.2, 2.6, 3.7]}}, {"equation": "HfCl₄ → its products* (Hf–Cl parted)", "note": "No barrier was found on the path to its product. By r²SCAN+rVV10 at 150 °C its product mostly falls back, so its rate rests on the assumed further step, and would be higher if that is quicker.", "vibrations": "estimated", "log10_rate_per_site_per_second_if_it_were_the_only_reaction": {"r²SCAN+rVV10": [-1.4, -0.9, -0.7], "rev-vdW-DF2": [-0.6, -1.2, -3.0], "optB88-vdW": [-1.0, -0.5, -1.2], "HSE06-D3(BJ)": [1.1, 1.2, 0.9], "spread": [2.5, 2.4, 3.9]}}]}}, "run_times": ["annealing of the layer with the learned potential PET-MAD and D3(BJ), 2 runs (156 to 168 atoms): 447 to 782 s each on 16 vCPUs (AMD EPYC).", "search for the precursor's poses on the layer with the learned potential PET-MAD and D3(BJ), 2 runs (161 to 173 atoms): 649 to 680 s each on 16 vCPUs (AMD EPYC).", "search for the precursor's reaction in the layer with the learned potential PET-MAD and D3(BJ), 6 runs (161 to 173 atoms): 2,107 to 3,953 s each on 16 vCPUs (AMD EPYC, Intel Xeon).", "r²SCAN+rVV10 relaxation of a molecule in the DFT code, with the learned potential PET-MAD choosing the steps, 4 runs (2 to 14 atoms): 15 to 61 s each on 8 vCPUs (AMD EPYC, Intel Xeon).", "r²SCAN+rVV10 single point of a molecule in the DFT code, with a search for lower electronic states, 4 runs (2 to 14 atoms): 16 to 83 s each on 8 vCPUs (AMD EPYC, Intel Xeon).", "r²SCAN+rVV10 relaxation, with the learned potential PET-MAD choosing the steps, 29 runs (147 to 173 atoms): 32 to 435 s each on 16 vCPUs (AMD EPYC, Intel Xeon).", "anneals by molecular dynamics, and relaxations with a learned potential, and not DFT, 10 runs (161 to 173 atoms): 61 to 219 s each on one shared H100.", "r²SCAN+rVV10 single point, with a search for lower electronic states, 20 runs (147 to 173 atoms): 135 to 1,561 s each on 16 vCPUs (AMD EPYC, Intel Xeon).", "r²SCAN+rVV10 held relaxation, with the learned potential PET-MAD choosing the steps, 2 runs (173 atoms): 520 to 528 s each on 16 vCPUs (Intel Xeon).", "r²SCAN+rVV10 search for a saddle in the DFT code, with the learned potential PET-MAD choosing the steps, 10 runs (161 to 173 atoms): 100 to 2,405 s each on 16 vCPUs (AMD EPYC, Intel Xeon).", "rev-vdW-DF2 single point, with a search for lower electronic states, 2 runs (156 to 168 atoms): 83 to 104 s each on 16 vCPUs (AMD EPYC).", "optB88-vdW single point, with a search for lower electronic states, 2 runs (156 to 168 atoms): 134 to 457 s each on 16 vCPUs (Intel Xeon).", "HSE06-D3(BJ) single point, with a search for lower electronic states, 2 runs (156 to 168 atoms): 26 to 29 s each on one H100.", "rev-vdW-DF2 single point of a molecule in the DFT code, with a search for lower electronic states, 4 runs (2 to 14 atoms): 15 to 41 s each on 8 vCPUs (AMD EPYC, Intel Xeon).", "optB88-vdW single point of a molecule in the DFT code, with a search for lower electronic states, 4 runs (2 to 14 atoms): 11 to 39 s each on 8 vCPUs (AMD EPYC, Intel Xeon).", "HSE06-D3(BJ) single point of a molecule in the DFT code, with a search for lower electronic states, 4 runs (2 to 14 atoms): 14 to 31 s each on 8 vCPUs (AMD EPYC).", "rev-vdW-DF2 single points on 8 structures in the DFT code, with a search for lower electronic states (173 atoms): 2,361 s on 16 vCPUs (Intel Xeon).", "optB88-vdW single points on 8 structures in the DFT code, with a search for lower electronic states (173 atoms): 696 s on 16 vCPUs (AMD EPYC).", "HSE06-D3(BJ) single points on 8 structures in the DFT code, with a search for lower electronic states (173 atoms): 250 s on one H100.", "r²SCAN+rVV10 force constants by finite differences in the DFT code, 4 runs (156 to 173 atoms): 418 to 5,664 s each on 16 vCPUs (AMD EPYC, Intel Xeon).", "r²SCAN+rVV10 force constants by finite differences in the DFT code (5 atoms): 127 s on 8 vCPUs (AMD EPYC).", "rev-vdW-DF2 single points on 10 structures in the DFT code, with a search for lower electronic states (161 atoms): 897 s on 16 vCPUs (AMD EPYC).", "optB88-vdW single points on 10 structures in the DFT code, with a search for lower electronic states (161 atoms): 1,242 s on 16 vCPUs (Intel Xeon).", "HSE06-D3(BJ) single points on 10 structures in the DFT code, with a search for lower electronic states (161 atoms): 11,782 s on 16 vCPUs (Intel Xeon)."]}